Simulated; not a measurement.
{"formula": "SrCuNiF6", "space_group": "C2", "property": "relaxed structure and formation energy", "method": {"name": "r²SCAN+U (U = 2.4 eV on Ni)", "program": "dft", "known_error": "On oxides and halides with a U in our tests, it missed measured formation enthalpies by 0.03 eV per atom and volumes by 1% on average. Its competing phases and elements may have used any of our builds. Put on one zero, their energies agreed within 0.13 meV per atom in nine of ten, but about one magnetic run in fifty ended in another state."}, "notes": ["A learned potential took the relaxation's first steps, and DFT finished it. No distortion of lower symmetry was looked for, except any that an order of spins or orbitals brings, so the crystal may be unstable against one.", "The hull is built from a list of measured and predicted phases of these elements, in the same method. Most of those were relaxed by a learned potential and then loosely by DFT, which in a few left the potential's cell as it was.", "The energies of the metals with a U, and of O₂, F₂ and Cl₂, each have a shift that is fitted to measured formation enthalpies.", "In our tests on fluorides of Cr and Co, the method favoured the metal's higher valence by about 0.2 eV per metal atom, which bears on the energy above the hull.", "A label such as F1 counts that element's sites, in the structure's order.", "The formation energy is relative to fcc Sr (ferromagnetic in r²SCAN, unlike the real metal; the moments lower that metal by about 8 meV per Sr atom), fcc Cu, Ni's fitted energy and F₂'s fitted energy.", "Our list of phases has no other structure of this formula, so none was compared.", "Its gap is called direct or indirect in the zone of the magnetic cell, which is twice as large as the crystal's primitive cell and folds its bands.", "r²SCAN+U can choose the wrong magnetic order, or give one to a crystal that really has none."], "caution": "Some of these results are doubtful; see the notes after them.", "values": {"formation_energy_eV_per_atom": -2.774, "energy_above_hull_meV_per_atom": 42, "band_gap_eV": 1.3, "gap_is_direct": true, "least_direct_gap_eV": 1.3, "density_g_per_cm3": 4.27, "volume_Å3_per_atom": 13.99, "magnetic_order": "antiferromagnetic", "kind_of_order_is_decided_in_this_method": true, "net_moment_μB_per_formula_unit": 0.0, "dimensions_of_bonding": 3, "is_polar": true, "nearest_neighbours_Å": {"Cu–F": 1.93, "Ni–F": 1.97, "Sr–F": 2.4}, "neighbours": {"Sr": "6 F (2 at 2.40, 2 at 2.45 and 2 at 2.47 Å) [SrF₆ octahedron, angles 84 to 102°]", "Cu": "6 F (4 at 1.93 and 2 at 2.23 Å) [CuF₆ octahedron, uneven bonds, angles 80 to 94°]", "Ni": "6 F (2 at 1.97, 2 at 2.03 and 2 at 2.04 Å) [NiF₆ octahedron, angles 80 to 99°]", "F1": "1 Cu at 1.93 Å, 1 Ni at 2.03 Å (Cu–F–Ni 98°) and 1 Sr at 2.45 Å", "F2": "1 Ni at 1.97 Å, 1 Cu at 2.23 Å and 1 Sr at 2.40 Å", "F3": "1 Cu at 1.93 Å, 1 Ni at 2.04 Å (Cu–F–Ni 101°) and 1 Sr at 2.47 Å"}, "shortest_distances_of_other_pairs_Å": {"Cu–Ni": 2.99, "Sr–Cu": 3.91, "Sr–Ni": 3.97}, "lowest_mixture_of_other_formulas": [{"formula": "SrCuF4", "space_group": "I4/mcm", "share_of_atoms": 0.667, "formation_energy_eV_per_atom": -3.069, "structure_is_from": "the Materials Project"}, {"formula": "NiF2", "space_group": "P4_2/mnm", "share_of_atoms": 0.333, "formation_energy_eV_per_atom": -2.309, "structure_is_from": "the Materials Project"}], "energy_above_that_mixture_meV_per_atom": 42}, "structure": {"cell": {"a": 5.41, "b": 8.868, "c": 5.253, "beta": 92.26}, "sites": [["Sr", "2a", 0, 0, 0], ["Cu", "2b", 0, 0.3266, 0.5], ["Ni", "2b", 0, 0.6634, 0.5], ["F", "4c", 0.1348, 0.4877, 0.7098], ["F", "4c", 0.1662, 0.8072, 0.7351], ["F", "4c", 0.1815, 0.1744, 0.6933]], "relaxed_in": "r²SCAN+U (U = 2.4 eV on Ni)", "before_relaxation": {"source": "a calculated one from the Alexandria database", "space_group": "C2", "cell": {"a": 5.521, "b": 8.959, "c": 5.27, "beta": 92.62}, "sites": [["Sr", "2a", 0, 0, 0], ["Cu", "2b", 0, 0.3271, 0.5], ["Ni", "2b", 0, 0.665, 0.5], ["F", "4c", 0.1344, 0.4887, 0.7111], ["F", "4c", 0.1626, 0.8076, 0.7385], ["F", "4c", 0.1821, 0.1748, 0.6932]]}}, "notes_on_the_results": {"notes": ["The lowest orders that were compared lie within 1 meV per magnetic atom of each other, so in this method the crystal would order only below about 10 K, if at all, unless other pairs of spins couple more strongly.", "Through its 6 F, Sr shares corners with 6 Cu and 6 Ni. Through its 6 F, Cu shares edges with 3 Ni, and corners with 6 Sr. Through its 6 F, Ni shares edges with 3 Cu, and corners with 6 Sr.", "Occupations of the d shells' natural orbitals, out of 1 for each spin, with U = 2.4 eV on Ni: Ni, majority 1.00 × 5 and minority 1.00 × 3, 0.11, 0.10.", "The crystal has moments on Cu, which has no U, and in our tests on such compounds the gap in r²SCAN+U was typically a third of HSE06's."]}, "run_times": {"relaxation_and_ground_state": ["The learned potential PET-OMat, first guess at the structure, which DFT may not use (9 atoms): 9 s on 4 vCPUs (AMD EPYC).", "r²SCAN+U single point, 14 runs: from 11 s (9 atoms, 72 k-points, light settings) to 34 s (18 atoms, 45 k-points, spin-polarised, light settings) on 4 vCPUs (AMD EPYC), summing to 5.3 min.", "r²SCAN+U single point, 7 runs (spin-polarised): from 12 s (18 atoms, 48 k-points, light settings) to 36 s (18 atoms, 150 k-points) on 16 vCPUs (AMD EPYC), summing to 2.1 min.", "r²SCAN+U relaxation (9 atoms, 72 k-points, spin-polarised, 6 steps): 18 s on 16 vCPUs (Intel Xeon).", "r²SCAN+U single point with band energies, 2 runs (18 atoms, 150 k-points, spin-polarised): 36 s (bands at 10 k-points) and 53 s (bands at 95 k-points) on 16 vCPUs.", "Together these used 84 vCPU-minutes."]}}